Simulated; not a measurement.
{"formula": "Zn2P2Se6", "space_group": "R-3", "property": "one free layer's structure and bands, and the energy to peel it off the crystal", "method": {"name": "r²SCAN+rVV10, with HSE06 for the gap that is marked so", "program": "dft", "known_error": "In our tests its exfoliation energies lay within the wide scatter of measurements for three crystals and 35% under the one measurement for a fourth, the gaps of 11 monolayers were on average a fifth narrower than tunnelling spectra give on a substrate (which itself narrows them), and the ionisation energies of three dichalcogenides were within 0.15 eV of the usual values on a substrate, so that with the narrow gaps their affinities came out 0.4 to 0.6 eV too large, while wide-gap BN's ionisation energy was 1.5 eV too small. Those tests were all without HSE06."}, "notes": ["The layer's values leave out spin–orbit coupling.", "The shortest contact between the crystal's layers is Se–Se.", "The layer was relaxed with about 14 Å of vacuum between its images, keeping its symmetry, and wasn't tested for distortions or unstable vibrations. Its cell is converged to about 0.3% by its stress, with any steps made between relaxations in fixed cells.", "The space group and the ground state are the bulk crystal's, as are the sizes of the errors in the later notes, though their warnings about the method hold for the layer too.", "The remaining notes are on the crystal's structure and ground state.", "The gap in r²SCAN+rVV10 is typically 20 to 30% too narrow, by our tests."], "caution": "Some of these results are doubtful; see the notes after them.", "values": {"exfoliation_energy_meV_per_Å2": 17.1, "exfoliation_energy_meV_per_atom": 58, "layer_band_gap_eV": 1.88, "layer_gap_is_direct": false, "layer_least_direct_gap_eV": 2.09, "layer_valence_top_at": "K", "layer_conduction_bottom_at": "Γ", "layer_band_gap_hse06_eV": 2.43, "layer_ionisation_energy_eV": 5.8, "layer_electron_affinity_eV": 3.91, "layer_magnetic_order": "none", "layer_thickness_between_outermost_nuclei_Å": 3.35, "layer_strain_when_freed_percent": 0.0, "layer_spacing_in_the_crystal_Å": 6.67, "shortest_contact_between_layers_Å": 3.92}, "structure": {"free_layer": {"layer_group_in_its_standard_setting": "p-3", "cell": {"a": 6.277, "b": 6.277, "gamma": 120.0}, "columns": ["element", "x", "y", "height_Å"], "atoms": [["Zn", 0.3333, 0.6667, -0.01], ["Zn", 0.6667, 0.3333, 0.01], ["P", 0.0, 0.0, -1.109], ["P", 0.0, 0.0, 1.109], ["Se", 0.3378, 0.3371, -1.674], ["Se", 0.6629, 0.0006, -1.674], ["Se", 0.9994, 0.6622, -1.674], ["Se", 0.0006, 0.3378, 1.674], ["Se", 0.3371, 0.9994, 1.674], ["Se", 0.6622, 0.6629, 1.674]], "relaxed_in": "r²SCAN+rVV10"}, "bulk_crystal": {"cell": {"a": 6.277, "c": 20.019}, "sites": [["Zn", "6c", 0, 0, 0.1675], ["P", "6c", 0, 0, 0.4445], ["Se", "18f", 0.0035, 0.3313, 0.917]], "relaxed_in": "r²SCAN+rVV10", "starting_structure": "a calculated one from the Open Quantum Materials Database"}}, "ground_state": {"method": "r²SCAN+rVV10", "program": "dft", "energy_above_hull_meV_per_atom": 0, "magnetic_order": "none"}, "notes_on_the_results": {"notes": ["Where the edges lie is less sure than the gap, since other valleys may come close.", "In HSE06, by the DFT code, at the same positions and without spin–orbit coupling, the layer's gap is 2.43 eV, indirect by 0.25 eV. The crystal's gap in HSE06 is 2.22 eV.", "The remaining notes are on the crystal's structure and ground state.", "Learned potentials relaxed some other structures of this formula and put them higher, and DFT didn't calculate them, so one may still be lower."]}, "run_times": {"this_property": ["r²SCAN+rVV10 single point, 7 runs (10 atoms): from 8 s to 14 s (both of those: 4×4×4 k-mesh) on 4 vCPUs (AMD EPYC), summing to 68 s.", "r²SCAN+rVV10 relaxation in a fixed cell, 2 runs (10 atoms, 16 k-points, cell with vacuum): 11 s (4 steps) and 14 s (5 steps) on 4 vCPUs (AMD EPYC).", "r²SCAN+rVV10 single point with band energies, 2 runs (10 atoms, 16 k-points, cell with vacuum): 10 s (bands at 10 k-points) and 16 s (bands at 20 k-points) on 4 vCPUs (AMD EPYC).", "HSE06 single point with band energies (10 atoms, 32 k-points, bands at 3 k-points, cell with vacuum): 20 s on 32 vCPUs (AMD EPYC).", "HSE06 single point with band energies (10 atoms, 50 k-points, bands at 5 k-points): 24 s on 16 vCPUs (AMD EPYC).", "Together these used 25 vCPU-minutes."]}}